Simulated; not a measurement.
{"material": "Cu3AsSe4", "space_group": "I-42m (121)", "method": "Plane-wave PAW DFT in our DFT code, on a perfect, fully ordered crystal, which may really be disordered, or stable only at another pressure or temperature. The main method, r²SCAN, relaxed it at 0 K within its space group, and searched its primitive cell for a lower electronic or magnetic state. Its Fermi surface is in r²SCAN, PBEsol, LAK (the meta-GGA of Lebeda, Aschebrock and Kümmel), HSE06 and r²SCAN with spin–orbit coupling, all from that structure and any moments, with no further search. Spin–orbit coupling is left out unless it's named. The interpolated bands were cut into sheets at a row of energies, for a thermal mean at 295 K, and Chambers's formula was summed over the electrons' semiclassical orbits on them, without magnetic breakdown. Except in any section on phonons, the scattering isn't calculated. Every state is assumed to have either the same mean free path λ or the same relaxation time, whose size then cancels from the weak-field Hall coefficient. The Hall tensors for assumed scattering in r²SCAN, PBEsol, LAK, HSE06 and r²SCAN with spin–orbit coupling, at 295 K, and any bands' parts of them, come instead from further runs, in which our own code summed the weak-field limit of Chambers's formula over the sheets' triangles, with no orbits. Those sheets were cut at the usual accuracy.", "definitions": "The Hall tensor R is that of E = (R B) × J, and is negative for electrons. Its mean is a third of its trace. The Hall density is 1/|eR|, from that mean, and counts the carriers only for a single round pocket. ρλ is the resistivity times an equal path, and its mean is that of the mean conductivity. The Hall mobility is the size of the mean R over the mean resistivity, so in an anisotropic metal it mixes directions. It's left out where the anisotropy is extreme, or puts it above the mobility for every choice of axes. The ballistic conductance is per area of the named plane. x lies along a, y in the plane of a and b, and z at right angles to both.", "tests": "Our tests, as shares of a Hall tensor's largest component (or of 0.5e-10 m³/C, if that is more), for assumed scattering: in the main method, finer meshes and sheets moved about 4,000 metals' tensors at 0 K by a median 0.3%, about one in 100 by over 10%, and the worst by 56%. Our own sum over the triangles stands in for the orbits where the usual sheets failed, where ρλ differs over tenfold between directions, or where the tensors at 0 and 295 K lie very far apart. In PBEsol, VASP with BoltzTraP2 repeated 131 cells of up to 8 atoms within a median 2.5% for equal paths and 5% for equal times, though a tenth were over about 20% off, and the worst 73%. The finer settings moved the mean transverse magnetoresistance at 100 T nm by a median 0.3% of itself and up to 20%, where it's over 0.001%. HSE06's k-mesh is twice as coarse as the others', and neither it nor the phonons' meshes were tested.", "lab_check": "Our Hall coefficients missed their lab check, which was fixed beforehand for equal paths. In 15 nonmagnetic compounds at room temperature, two of them silicides and none an aluminide, the main method's differed from the measured ones by a median 59%, with one sign wrong, and 5 of 14 elements' signs were wrong too. For equal times the compounds' differed by 57%, with no sign wrong. With the phonons' own scattering they differed by 39%, with no sign wrong, in the 14 that gave a value. Most of the measurements are of films or were read off figures, and three doubtful ones were left out. Other studies of three of our worst misses, which we looked for only afterwards, differ from those used by up to tenfold and lie nearer to ours, so these figures may overstate our errors up to twofold.", "doubts": ["Some of these results are doubtful; see the notes after them."], "with_the_phonons'_scattering": "Its phonons weren't calculated, so its stability is unchecked too.", "Hall_coefficient_at_295_K_for_assumed_scattering_1e-10_m3_C": {"r²SCAN": {"equal_mean_free_paths": {"field along a": 12.4, "field along c": 2.01, "mean": 8.92}, "equal_relaxation_times": {"field along a": 5.36, "field along c": -1.95, "mean": 2.92}}, "PBEsol": {"equal_mean_free_paths": {"field along a": 7.93, "field along c": 1.16, "mean": 5.67}, "equal_relaxation_times": {"field along a": 4.78, "field along c": 0.55, "mean": 3.37}}, "LAK": {"equal_mean_free_paths": {"field along a": 15.8, "field along c": 3.6, "mean": 11.7}, "equal_relaxation_times": {"field along a": -0.574, "field along c": -11.9, "mean": -4.34}}, "HSE06": {"equal_mean_free_paths": {"field along a": 28.9, "field along c": -15.7, "mean": 14.1}, "equal_relaxation_times": {"field along a": -240.0, "field along c": -246.0, "mean": -242.0}}, "r²SCAN with spin–orbit coupling": {"equal_mean_free_paths": {"field along a": 10.0, "field along c": -0.121, "mean": 6.64}, "equal_relaxation_times": {"field along a": -1.35, "field along c": -8.13, "mean": -3.61}}}, "its_mean_for_equal_paths": {"sign": "All 5 methods with a value have it positive, though they share that assumption.", "range_across_methods_1e-10_m3_C": 8.43, "as_percent_of_their_mean_size": 90.0, "equal_times_give_the_opposite_sign_in": ["LAK", "HSE06", "r²SCAN with spin–orbit coupling"]}, "from_that_mean": {"r²SCAN": {"sign": "as of holes", "Hall_density_1e22_per_cm3": 0.7, "Hall_density_per_atom": 0.15, "Hall_mobility_for_each_nm_of_path_cm2_V_s": 1.82}, "PBEsol": {"sign": "as of holes", "Hall_density_1e22_per_cm3": 1.1, "Hall_density_per_atom": 0.236, "Hall_mobility_for_each_nm_of_path_cm2_V_s": 1.47}}, "by_band_in_r²SCAN_for_equal_paths": {"about": "The bands near the Fermi level, upwards in energy, but for those with next to no part. Two that a screw axis sticks together on a face of the zone count as one.", "bands": [{"percent_of_the_conductivity": 13.3, "part_of_the_mean_Hall_coefficient_1e-10_m3_C": 6.78}, {"percent_of_the_conductivity": 45.0, "part_of_the_mean_Hall_coefficient_1e-10_m3_C": 14.7}, {"percent_of_the_conductivity": 41.6, "part_of_the_mean_Hall_coefficient_1e-10_m3_C": -12.6}]}, "magnetoresistance": {"about": "The rise of the resistivity in a field, in % and to no finer than 0.001, for equal paths. It depends only on the field times the path. A mean is over fields and currents along x, y and z. These values have no lab check.", "transverse_mean": {"r²SCAN": {"100 T nm": 2.2, "1000 T nm": 73.0}, "PBEsol": {"100 T nm": 2.3, "1000 T nm": 68.0}, "LAK": {"100 T nm": 2.5, "1000 T nm": 88.0}, "HSE06": {"100 T nm": 5.9, "1000 T nm": 220.0}, "r²SCAN with spin–orbit coupling": {"100 T nm": 2.0, "1000 T nm": 69.0}}, "longitudinal_mean": {"r²SCAN": {"100 T nm": 1.9, "1000 T nm": 31.0}, "PBEsol": {"100 T nm": 2.3, "1000 T nm": 39.0}, "LAK": {"100 T nm": 1.9, "1000 T nm": 27.0}, "HSE06": {"100 T nm": 3.4, "1000 T nm": 25.0}, "r²SCAN with spin–orbit coupling": {"100 T nm": 1.5, "1000 T nm": 25.0}}, "in_r²SCAN_at_100_T_nm": {"field along x": {"current along x": 1.8, "current along y": 1.9, "current along z": 2.7}, "field along y": {"current along x": 1.9, "current along y": 1.8, "current along z": 2.7}, "field along z": {"current along x": 2.1, "current along y": 2.1, "current along z": 2.2}}}, "Fermi_surface": {"r²SCAN": {"rho_lambda_1e-16_ohm_m2": {"along a": 46.1, "along c": 56.5, "mean": 49.1}, "mean_speed_1e5_m_s": 3.68, "ballistic_conductance_1e15_S_m2": {"(001)": 0.141, "(100)": 0.16, "(110)": 0.161, "(101)": 0.154, "(111)": 0.157}}, "PBEsol": {"rho_lambda_1e-16_ohm_m2": {"along a": 36.1, "along c": 45.2, "mean": 38.7}, "mean_speed_1e5_m_s": 3.88, "ballistic_conductance_1e15_S_m2": {"(001)": 0.18, "(100)": 0.206, "(110)": 0.203, "(101)": 0.196, "(111)": 0.199}}, "LAK": {"rho_lambda_1e-16_ohm_m2": {"along a": 66.1, "along c": 76.6, "mean": 69.3}, "mean_speed_1e5_m_s": 3.36, "ballistic_conductance_1e15_S_m2": {"(001)": 0.101, "(100)": 0.111, "(110)": 0.113, "(101)": 0.109, "(111)": 0.111}}, "HSE06": {"rho_lambda_1e-16_ohm_m2": {"along a": 339.0, "along c": 358.0, "mean": 345.0}, "mean_speed_1e5_m_s": 2.84, "ballistic_conductance_1e15_S_m2": {"(001)": 0.021, "(100)": 0.0218, "(110)": 0.0221, "(101)": 0.0219, "(111)": 0.0219}}, "r²SCAN with spin–orbit coupling": {"rho_lambda_1e-16_ohm_m2": {"along a": 49.1, "along c": 60.7, "mean": 52.4}, "mean_speed_1e5_m_s": 3.51, "ballistic_conductance_1e15_S_m2": {"(001)": 0.129, "(100)": 0.147, "(110)": 0.151, "(101)": 0.144, "(111)": 0.149}}}, "at_0_K": {"Hall_coefficient_1e-10_m3_C": {"r²SCAN": {"equal_mean_free_paths": {"field along a": 12.9, "field along c": 1.12, "mean": 8.97}, "equal_relaxation_times": {"field along a": 5.42, "field along c": -2.17, "mean": 2.89}}, "LAK": {"equal_mean_free_paths": {"field along a": 15.0, "field along c": 5.75, "mean": 11.9}, "equal_relaxation_times": {"field along a": -1.67, "field along c": -12.6, "mean": -5.31}}, "HSE06": {"equal_mean_free_paths": {"field along a": 148.0, "field along c": 101.0, "mean": 133.0}, "equal_relaxation_times": {"field along a": -338.0, "field along c": -308.0, "mean": -328.0}}, "r²SCAN with spin–orbit coupling": {"equal_mean_free_paths": {"field along a": 10.0, "field along c": -0.94, "mean": 6.38}, "equal_relaxation_times": {"field along a": -1.9, "field along c": -8.86, "mean": -4.22}}}, "largest_change_of_a_component_with_finer_meshes_and_sheets_in_r²SCAN": {"equal_mean_free_paths": {"1e-10_m3_C": 0.026, "percent_of_the_largest_component": 0.2}, "equal_relaxation_times": {"1e-10_m3_C": 0.016, "percent_of_the_largest_component": 0.3}}}, "copper_calculated_likewise": {"Hall_coefficient_at_295_K_1e-10_m3_C": {"with_the_phonons'_scattering": {"r²SCAN": -0.399, "PBEsol": -0.389, "RPBE": -0.477}, "equal_mean_free_paths": {"r²SCAN": -0.357, "PBEsol": -0.358, "LAK": -0.35, "HSE06": -0.375}, "equal_relaxation_times": {"r²SCAN": -0.452, "PBEsol": -0.453, "LAK": -0.444, "HSE06": -0.472}}, "transverse_magnetoresistance_at_100_T_nm_percent": {"r²SCAN": 0.027, "PBEsol": 0.027, "LAK": 0.027, "HSE06": 0.028}}, "structure_in_r²SCAN": {"conventional_cell": {"lengths_A": [5.5658, 5.5658, 11.0582], "angles_deg": [90.0, 90.0, 90.0]}, "primitive_vectors_A": [[-2.7829, 2.7829, 5.5291], [2.7829, -2.7829, 5.5291], [2.7829, 2.7829, -5.5291]], "fractional_sites": [["Cu", 0.0, 0.0, 0.0], ["Cu", 0.75, 0.25, 0.5], ["Cu", 0.25, 0.75, 0.5], ["As", 0.5, 0.5, 0.0], ["Se", 0.3747, 0.3747, 0.4913], ["Se", 0.8834, 0.8834, 0.5087], ["Se", 0.6253, 0.1166, 0.0], ["Se", 0.1166, 0.6253, 0.0]]}, "notes_on_the_results": {"doubts": ["In HSE06 its Fermi surface is small, so a slight shift of its bands or slight doping could change these values greatly.", "For a field along at least one axis, the Hall coefficient's sign depends on the scattering."]}, "run_times": ["r²SCAN relaxation of the crystal, with a search for lower electronic states, in our DFT code (8 atoms): 634 s on 32 vCPUs (Intel Xeon).", "r²SCAN Fermi sheets at 295 K, with their orbits in a magnetic field, in our DFT code (8 atoms): 93 s on 16 vCPUs (AMD EPYC).", "r²SCAN Fermi sheets at 0 K, with their orbits in a magnetic field, in our DFT code, 2 runs (8 atoms): 27 to 65 s each on 16 vCPUs (AMD EPYC).", "PBEsol Fermi sheets at 295 K, with their orbits in a magnetic field, in our DFT code (8 atoms): 61 s on 16 vCPUs (AMD EPYC).", "LAK Fermi sheets at 295 K, with their orbits in a magnetic field, in our DFT code (8 atoms): 66 s on 16 vCPUs (AMD EPYC).", "LAK Fermi sheets at 0 K, with their orbits in a magnetic field, in our DFT code (8 atoms): 36 s on 16 vCPUs (AMD EPYC).", "HSE06 Fermi sheets at 295 K, with their orbits in a magnetic field, in our DFT code (8 atoms): 278 s on 16 vCPUs (Intel Xeon).", "HSE06 Fermi sheets at 0 K, with their orbits in a magnetic field, in our DFT code (8 atoms): 127 s on 16 vCPUs (AMD EPYC).", "r²SCAN with spin–orbit coupling Fermi sheets at 295 K, with their orbits in a magnetic field, in our DFT code (8 atoms): 363 s on 16 vCPUs (Intel Xeon).", "r²SCAN with spin–orbit coupling Fermi sheets at 0 K, with their orbits in a magnetic field, in our DFT code (8 atoms): 88 s on 16 vCPUs (AMD EPYC).", "r²SCAN Fermi sheets at 295 K, for the sum over their triangles, in our DFT code (8 atoms): 83 s on 16 vCPUs (AMD EPYC).", "PBEsol Fermi sheets at 295 K, for the sum over their triangles, in our DFT code (8 atoms): 144 s on 16 vCPUs (Intel Xeon).", "LAK Fermi sheets at 295 K, for the sum over their triangles, in our DFT code (8 atoms): 124 s on 16 vCPUs (AMD EPYC).", "HSE06 Fermi sheets at 295 K, for the sum over their triangles, in our DFT code (8 atoms): 307 s on 16 vCPUs (AMD EPYC).", "r²SCAN with spin–orbit coupling Fermi sheets at 295 K, for the sum over their triangles, in our DFT code (8 atoms): 702 s on 16 vCPUs (AMD EPYC)."]}